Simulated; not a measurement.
{"formula": "W2MoS6", "space_group": "P3m1", "property": "phonon spectrum", "method": {"name": "harmonic phonons by finite displacements in r²SCAN+rVV10", "program": "Our DFT code for the forces and phonopy 4.13 for the interpolation, with our own scripts for the force constants and sums", "known_error": "In our tests of r²SCAN, 11 of 136 crystals with a measured structure had an imaginary mode, and in 7 crystals whose lowest mode was at 20i to 73i cm⁻¹, VASP's lay within 9 cm⁻¹ of it."}, "notes": ["The force constants are from frozen waves at 8 distinct wavevectors, on a superlattice that is at least 10 Å across.", "The LO–TO splitting is from Born charges and ε∞ found by perturbation theory in our DFT code with r²SCAN.", "The zone's boundary is listed only where a wave doubles the cell.", "The dispersion's lines are in the reciprocal axes of the conventional cell, and run from Γ up to the wave that doubles the primitive cell. A point with * is interpolated, which is least sure for the lowest branches, and can make a real mode imaginary. At ζ = 0 the longitudinal modes have their shift for that direction.", "A negative frequency is an imaginary one.", "The values leave out spin–orbit coupling."], "caution": "Some of these results are doubtful; see the notes after them.", "structure": {"cell": {"a": 3.17, "c": 19.295}, "sites": [["W", "1a", 0, 0, 0], ["W", "1b", "1/3", "2/3", 0.3237], ["Mo", "1a", 0, 0, 0.6467], ["S", "1a", 0, 0, 0.2427], ["S", "1a", 0, 0, 0.4047], ["S", "1b", "1/3", "2/3", 0.081], ["S", "1b", "1/3", "2/3", 0.566], ["S", "1b", "1/3", "2/3", 0.7274], ["S", "1b", "1/3", "2/3", 0.919]], "relaxed_in": "r²SCAN+rVV10", "starting_structure": "a calculated one from the Alexandria database"}, "values": {"has_imaginary_modes": true, "most_imaginary_frequency_cm-1": -11, "most_imaginary_at": "A", "highest_frequency_cm-1": 473, "optical_frequencies_at_gamma_cm-1": [5, 5, 22, 22, 35, 41, 285, 285, 296, 296, 297, 297, 356, 356, 356, 356, 385, 385, 412, 422, 425, 439, 441, 473], "frequencies_at_zone_boundary_cm-1": {"A": [-11, -11, 14, 14, 19, 21, 21, 24, 45, 285, 285, 296, 296, 297, 297, 356, 356, 356, 356, 385, 385, 412, 422, 425, 439, 441, 473], "M": [132, 133, 145, 148, 159, 177, 178, 178, 237, 309, 324, 325, 334, 342, 344, 347, 350, 362, 366, 374, 375, 376, 377, 389, 408, 410, 411], "L": [132, 133, 145, 148, 159, 177, 178, 178, 237, 309, 324, 325, 334, 342, 344, 346, 350, 362, 366, 374, 375, 376, 377, 389, 408, 410, 411]}, "dispersion_cm-1": {"(ζ, 0, 0)": {"ζ = 0": [0, 0, 0, 5, 5, 22, 22, 35, 41, 285, 285, 296, 296, 297, 297, 356, 356, 356, 356, 385, 385, 412, 422, 425, 439, 441, 473], "ζ = 1/4*": [81, 84, 96, 101, 103, 119, 142, 143, 180, 297, 311, 312, 328, 339, 340, 350, 350, 358, 359, 362, 377, 396, 398, 414, 415, 418, 426], "ζ = 1/2": [132, 133, 145, 148, 159, 177, 178, 178, 237, 309, 324, 325, 334, 342, 344, 347, 350, 362, 366, 374, 375, 376, 377, 389, 408, 410, 411]}, "(ζ, ζ, 0)": {"ζ = 0": [0, 0, 0, 5, 5, 22, 22, 35, 41, 285, 285, 296, 296, 297, 297, 356, 356, 356, 356, 385, 385, 412, 422, 425, 439, 441, 473], "ζ = 1/3": [144, 145, 152, 154, 186, 187, 187, 189, 240, 321, 337, 337, 342, 344, 355, 357, 358, 358, 361, 362, 365, 366, 371, 382, 394, 397, 397], "ζ = 1/2": [132, 133, 145, 148, 159, 177, 178, 178, 237, 309, 324, 325, 334, 342, 344, 347, 350, 362, 366, 374, 375, 376, 377, 389, 408, 410, 411]}, "(0, 0, ζ)": {"ζ = 0": [0, 0, 0, 5, 5, 22, 22, 35, 41, 285, 285, 296, 296, 297, 297, 356, 356, 356, 356, 385, 385, 412, 422, 425, 439, 441, 473], "ζ = 1/4*": [-9, -9, 11, 11, 11, 22, 22, 31, 43, 285, 285, 296, 296, 297, 297, 356, 356, 356, 356, 385, 385, 412, 422, 425, 439, 441, 473], "ζ = 1/2": [-11, -11, 14, 14, 19, 21, 21, 24, 45, 285, 285, 296, 296, 297, 297, 356, 356, 356, 356, 385, 385, 412, 422, 425, 439, 441, 473]}}, "density_of_states": {"bin_width_cm-1": 25, "percent_of_modes": [0, 1, 2, 3, 4, 10, 6, 4, 1, 1, 0, 2, 8, 14, 23, 7, 12, 1, 0], "percent_imaginary": "<0.1"}, "mean_frequency_cm-1": null, "zero_point_energy_meV_per_atom": null, "vibrational_entropy_J_per_K_mol_atoms": null, "isochoric_heat_capacity_J_per_K_mol_atoms": null}, "ground_state": {"method": "r²SCAN+rVV10", "program": "our DFT code", "energy_above_hull_meV_per_atom": 8, "magnetic_order": "none"}, "notes_on_the_results": {"notes": ["There are imaginary modes at 1 of the 8 wavevectors that were calculated. The lowest calculated mode is 11i cm⁻¹ at A. It has 48% of its kinetic energy on W, 31% on S and 21% on Mo, and moves the atoms mostly perpendicular to c. So the crystal would probably distort at 0 K, unless zero-point motion prevents it. Heat can make such a structure stable, which harmonic phonons can't show.", "The optical frequencies at Γ are without the shift of the longitudinal modes, which takes none above the highest.", "The sums over the modes don't count as values, since they need every mode to be real. With every imaginary mode taken as a real one of the same size, the sums over the zone give a mean frequency of 288 cm⁻¹, a zero-point energy of 53.6 meV per atom, and at 298 K an entropy of 21.8 and a heat capacity of 20.9 J/(K·mol of atoms). The lowest gap in the spectrum runs from 240 to 285 cm⁻¹.", "The remaining notes are on the crystal's structure and ground state.", "At its size, the gap in r²SCAN+rVV10 is typically 20 to 40% too narrow, by our tests, and can be under half the real one."]}, "run_times": {"this_property": ["Our DFT code, r²SCAN+rVV10 single point (9 atoms, 216 k-points): 17 s on 4 vCPUs (AMD EPYC).", "Our DFT code, r²SCAN+rVV10 single point, 106 runs: from 7 s (9 atoms, 216 k-points) to 64 s (54 atoms, 36 k-points) on 16 vCPUs, summing to 49 min.", "Our DFT code, r²SCAN DFPT permittivity and Born charges with their ground state (9 atoms, 144 k-points, further k-points of its own for the field's response): 28 s on 16 vCPUs (AMD EPYC).", "phonopy, phonon spectrum and thermal properties from given force constants (9 atoms): 3 s on 4 vCPUs (Intel Xeon).", "phonopy, phonon density of states from given force constants (9 atoms): 2 s on 4 vCPUs (Intel Xeon).", "phonopy, phonon dispersion from given force constants (9 atoms): 1 s on 4 vCPUs (Intel Xeon).", "Together these used 13 vCPU-hours."]}}